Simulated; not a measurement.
{"material": "amorphous SiO₂/largely crystalline HfO₂ with an oxide layer of 50% Al and 50% Eu", "family": "dipole layers between amorphous silica and largely crystalline hafnia", "design": {"dopant": "Eu", "codopant": "Al", "share": 50}, "added_cations_1e14_per_cm2": {"Al": 3.63, "Eu": 3.63}, "method": "Learned potentials made this structure. NEP89 quenched the two films, and PET-MAD relaxed them, and then, with every mass set to 25 u, melted the middle of the stack at 5000 K, held it at 3200 K for 4.5 ps, cooled it to 1400 K in 9 ps and then to 100 K, and relaxed it. r²SCAN in VASP at 420 eV (PAW, Γ point, dipole correction) then relaxed it for up to 12 steps, towards 0.12 eV/Å. Atoms tagged 0 stayed where the potentials put them, and those tagged 2 moved as one body. A threshold shift is the vacuum step of a blank, which is the same stack with a layer of HfO₂, less this stack's. The learned potential is poor for open 4f shells, so it melted Y in place of Eu, and only the DFT relaxation tells the two apart. There Eu is trivalent, with its 4f electrons held in the core, so their levels are left out of the gap. Our DFT code has no PAW file of Eu, Gd or Yb with 4f in the core, so VASP calculated these cells. The undoped ones are our DFT code's.", "check_against_measurements": "This method missed its check: for six elements, differences between mean shifts were 0.32 V off, where 0.25 was allowed and predicting no change gives 0.44. That supports a large change's direction, and not its size. The other quantities are unchecked. Measured with Al alone, in other stacks: +40 mV for each 10¹⁴/cm² (Suarez-Segovia et al., IEEE Electron Device Letters), and +0.12 V for 0.56 nm of its oxide (Zheng et al., IEEE Transactions on Electron Devices, 2022). No measured shift was compared for Eu.", "limits": "There is no silicon channel, gate metal or fixed charge, and the layer was put at the interface by hand. The potentials have no explicit long-range electrostatics. PET-MAD's energies favour large dipoles more than r²SCAN's do, so it probably exaggerates differences between layers. The slab's free faces can set its gap. The melt's height is fixed by an assumed volume for each oxide, which the added thickness mostly repeats.", "note": "This is one small glass. Its step scatters from glass to glass by 0.6 to 1.2 V, depending on the layer, so only the mean of many is a prediction. A state's shares are of its weight inside VASP's PAW spheres, and another division would give other shares.", "zero_of_the_shifts": "The blank only adds HfO₂ to HfO₂, which should shift nothing, yet its vacuum step lies 0.26 ± 0.05 V from that of the stack with no layer, for an unknown cause. So the zero of these shifts is unsure by about that much, and those from the blank were mostly more negative than the measured ones. This layer's mean shift is negative from the blank and positive from the stack with no layer, so the calculation doesn't show which way it moves a threshold.", "threshold_shift_of_all_cells_V": {"mean": -0.202, "standard_error": 0.072, "cells": 128, "mean_from_the_stack_with_no_layer": 0.062}, "r2SCAN": {"vacuum_step_hafnia_less_silica_eV": -2.02, "slab_gap_eV": 4.042, "highest_filled_state_shares": {"O": 0.98, "Si": 0.0, "Hf": 0.01, "Al": 0.0, "Eu": 0.0}, "lowest_empty_state_shares": {"O": 0.15, "Si": 0.0, "Hf": 0.83, "Al": 0.0, "Eu": 0.02}, "threshold_shift_V": 0.476, "largest_force_left_eV_per_angstrom": 0.074, "dopants": {"Al": {"effective_coordination_number": 3.9, "oxygen_bond_angstrom": 1.762, "share_of_its_oxygens_on_Si": 0.47, "share_of_its_oxygens_on_Hf": 0.53}, "Eu": {"effective_coordination_number": 5.83, "oxygen_bond_angstrom": 2.357, "share_of_its_oxygens_on_Si": 0.5, "share_of_its_oxygens_on_Hf": 0.7}}, "Si_O_Si_bridges": 39, "oxygens_on_one_Si": 18, "O_O_bonds": 0}, "structure_from_the_learned_potentials": {"cell_angstrom": [10.5, 10.5, 29.0], "elements": "O Si Si Si O O O Si O O O O O O O Si O O Si Si O O Si O O Si O O Si O Si O Si O Si O O O Si O O O O O Si Si O O O Si O O O O Si O O Si O O O O O Si O Si O Si Si Si O O O O O Hf O Hf O O Hf Hf Hf Hf Hf O O O Hf O O O O Hf O Hf O O O O O O O O O O O O O Hf O Hf Hf O Hf Hf O O O O Hf Hf O O O Hf O O Hf O Hf Hf Hf O O O Hf O O O O Hf O O Al O Al Eu Eu O O O Eu Eu O O O Al O O Al O O O", "tags": "11101010011010101100010010001110100001111110111101101010100001010011101011112111111121212122222122121222122212212221111121112221112222112212212111111111111111111111", "positions_angstrom": [[1.736, 5.566, 12.518], [6.578, 8.34, 10.432], [7.294, 8.679, 15.719], [6.634, 8.382, 7.483], [2.603, 8.544, 12.196], [3.826, 2.789, 8.798], [7.721, 9.013, 11.422], [9.465, 2.589, 8.25], [0.504, 2.255, 7.787], [0.884, 6.754, 14.956], [1.316, 6.787, 10.222], [0.215, 10.23, 7.744], [6.637, 6.699, 10.5], [9.564, 5.928, 6.063], [5.071, 8.559, 10.933], [0.152, 10.073, 6.109], [1.505, 0.702, 12.545], [7.736, 4.388, 11.132], [8.408, 1.641, 5.814], [4.251, 2.934, 7.258], [5.741, 6.997, 7.484], [3.369, 10.479, 10.656], [5.97, 5.375, 7.405], [7.142, 5.053, 6.342], [5.238, 5.915, 16.402], [5.689, 0.572, 6.076], [8.088, 7.968, 6.939], [10.138, 7.206, 8.374], [2.31, 1.077, 11.148], [2.958, 5.349, 14.858], [6.454, 5.086, 10.41], [8.391, 1.663, 7.448], [3.729, 3.551, 10.261], [6.766, 9.087, 8.925], [2.854, 0.858, 6.121], [1.548, 0.157, 5.449], [4.211, 0.313, 5.406], [1.226, 1.128, 9.947], [10.444, 7.544, 9.898], [9.186, 2.903, 12.597], [5.077, 4.286, 10.865], [10.264, 9.131, 10.287], [3.118, 2.478, 11.334], [4.683, 4.481, 6.959], [1.534, 5.46, 14.092], [5.861, 6.445, 14.948], [1.31, 4.566, 16.892], [9.182, 2.508, 9.858], [3.076, 2.492, 6.196], [5.631, 1.414, 16.399], [0.003, 4.484, 10.883], [6.43, 4.784, 8.841], [2.577, 4.664, 10.143], [9.149, 4.119, 7.854], [9.167, 3.567, 11.111], [2.651, 0.53, 7.732], [8.441, 4.699, 16.143], [9.586, 7.378, 6.84], [9.504, 0.503, 5.415], [8.792, 3.213, 5.415], [6.974, 1.133, 5.225], [4.568, 10.165, 12.919], [6.045, 9.573, 6.57], [3.905, 9.36, 11.695], [5.433, 1.809, 7.112], [8.686, 4.574, 6.36], [10.154, 9.119, 12.924], [9.322, 8.692, 11.607], [1.377, 5.353, 10.954], [1.196, 0.878, 8.365], [9.423, 7.093, 11.131], [10.424, 8.464, 5.943], [8.417, 1.489, 20.192], [7.413, 6.3, 18.284], [1.834, 0.008, 19.747], [5.494, 6.862, 18.214], [10.212, 1.302, 21.96], [8.31, 8.437, 18.356], [4.53, 0.083, 19.404], [8.818, 7.522, 20.107], [3.135, 5.668, 19.8], [10.42, 6.496, 19.544], [10.336, 0.73, 19.814], [6.613, 0.971, 19.306], [6.712, 5.081, 23.348], [9.716, 9.914, 18.499], [4.964, 9.033, 23.713], [5.148, 2.469, 20.166], [4.964, 7.665, 22.242], [3.067, 3.849, 18.757], [3.208, 3.83, 21.762], [6.712, 6.549, 21.954], [10.216, 3.83, 21.766], [10.212, 5.079, 23.351], [3.21, 1.301, 21.957], [9.25, 0.736, 16.664], [4.96, 3.784, 23.713], [1.465, 9.03, 23.714], [4.695, 2.057, 17.574], [10.211, 6.549, 21.958], [2.256, 9.372, 14.73], [1.464, 3.783, 23.725], [1.462, 0.972, 23.775], [8.462, 0.976, 23.774], [2.125, 1.807, 17.649], [8.459, 6.228, 23.772], [6.719, 3.828, 21.765], [4.963, 0.974, 23.767], [4.651, 7.724, 19.968], [4.963, 2.415, 22.242], [6.72, 9.078, 21.759], [0.905, 3.492, 18.542], [1.462, 7.664, 22.24], [1.461, 6.226, 23.772], [8.463, 7.666, 22.24], [10.252, 5.601, 16.276], [8.916, 2.049, 15.238], [2.832, 9.262, 17.393], [10.044, 1.954, 18.143], [1.228, 5.02, 19.94], [10.212, 10.326, 23.346], [2.426, 0.437, 16.071], [1.656, 7.53, 20.055], [4.626, 0.234, 15.756], [3.214, 6.55, 21.958], [6.715, 10.33, 23.344], [10.214, 9.079, 21.758], [7.149, 9.642, 19.322], [3.294, 1.71, 19.292], [7.001, 0.939, 17.236], [1.462, 2.417, 22.249], [8.464, 2.419, 22.247], [3.212, 10.326, 23.344], [8.468, 3.784, 23.724], [0.441, 0.522, 15.682], [3.336, 6.645, 18.048], [3.211, 5.078, 23.349], [6.716, 1.3, 21.955], [2.481, 2.199, 15.06], [4.964, 6.226, 23.775], [8.466, 9.033, 23.716], [3.123, 9.041, 19.384], [3.212, 9.078, 21.757], [10.168, 7.153, 17.657], [6.136, 3.947, 20.01], [9.705, 4.774, 18.462], [5.086, 9.606, 14.41], [3.446, 3.71, 16.319], [0.356, 2.162, 14.053], [5.168, 5.294, 19.609], [1.337, 2.311, 20.162], [6.423, 8.418, 17.14], [7.55, 3.574, 14.305], [2.852, 7.526, 15.881], [5.894, 2.585, 15.336], [0.347, 4.39, 14.464], [7.172, 3.46, 18.743], [8.018, 4.679, 17.873], [6.786, 9.778, 14.705], [8.689, 9.188, 16.355], [1.414, 9.431, 13.124], [6.125, 5.219, 13.988], [4.83, 7.793, 14.711], [7.346, 7.187, 15.091]]}, "structure_after_r2SCAN": {"cell_angstrom": [10.5, 10.5, 29.0], "elements": "O Si Si Si O O O Si O O O O O O O Si O O Si Si O O Si O O Si O O Si O Si O Si O Si O O O Si O O O O O Si Si O O O Si O O O O Si O O Si O O O O O Si O Si O Si Si Si O O O O O Hf O Hf O O Hf Hf Hf Hf Hf O O O Hf O O O O Hf O Hf O O O O O O O O O O O O O Hf O Hf Hf O Hf Hf O O O O Hf Hf O O O Hf O O Hf O Hf Hf Hf O O O Hf O O O O Hf O O Al O Al Eu Eu O O O Eu Eu O O O Al O O Al O O O", "tags": "11101010011010101100010010001110100001111110111101101010100001010011101011112111111121212122222122121222122212212221111121112221112222112212212111111111111111111111", "positions_angstrom": [[1.781, 5.551, 12.396], [6.619, 8.329, 10.421], [7.487, 8.644, 15.582], [6.634, 8.382, 7.483], [2.649, 8.542, 12.122], [3.826, 2.789, 8.798], [7.762, 9.0, 11.415], [9.465, 2.589, 8.25], [0.504, 2.255, 7.787], [1.021, 6.735, 14.846], [1.378, 6.837, 10.146], [0.215, 10.23, 7.744], [6.698, 6.69, 10.504], [9.564, 5.928, 6.063], [5.11, 8.525, 10.912], [0.152, 10.073, 6.109], [1.598, 0.642, 12.49], [7.774, 4.378, 11.125], [8.408, 1.641, 5.814], [4.251, 2.934, 7.258], [5.741, 6.997, 7.484], [3.455, 10.497, 10.595], [5.97, 5.375, 7.405], [7.142, 5.053, 6.342], [5.415, 5.909, 16.255], [5.689, 0.572, 6.076], [8.088, 7.968, 6.939], [10.138, 7.206, 8.374], [2.377, 1.07, 11.101], [3.107, 5.32, 14.675], [6.485, 5.082, 10.41], [8.391, 1.663, 7.448], [3.759, 3.562, 10.243], [6.766, 9.087, 8.925], [2.854, 0.858, 6.121], [1.548, 0.157, 5.449], [4.211, 0.313, 5.406], [1.254, 1.128, 9.945], [10.484, 7.574, 9.876], [9.332, 2.939, 12.523], [5.106, 4.28, 10.865], [10.287, 9.155, 10.277], [3.124, 2.502, 11.321], [4.683, 4.481, 6.959], [1.658, 5.449, 13.97], [6.02, 6.448, 14.793], [1.514, 4.547, 16.774], [9.187, 2.494, 9.848], [3.076, 2.492, 6.196], [5.812, 1.35, 16.313], [0.034, 4.531, 10.734], [6.43, 4.784, 8.841], [2.628, 4.685, 10.055], [9.149, 4.119, 7.854], [9.229, 3.597, 11.046], [2.651, 0.53, 7.732], [8.623, 4.683, 16.028], [9.586, 7.378, 6.84], [9.504, 0.503, 5.415], [8.792, 3.213, 5.415], [6.974, 1.133, 5.225], [4.63, 10.166, 12.859], [6.045, 9.573, 6.57], [3.956, 9.359, 11.641], [5.433, 1.809, 7.112], [8.686, 4.574, 6.36], [10.209, 9.118, 12.916], [9.364, 8.696, 11.606], [1.418, 5.382, 10.832], [1.196, 0.878, 8.365], [9.502, 7.1, 11.14], [10.424, 8.464, 5.943], [8.608, 1.43, 20.048], [7.595, 6.241, 18.17], [2.012, -0.043, 19.623], [5.687, 6.811, 18.091], [10.422, 1.235, 21.8], [8.514, 8.388, 18.223], [4.723, 0.031, 19.347], [9.021, 7.462, 19.964], [3.346, 5.591, 19.673], [10.632, 6.446, 19.415], [10.536, 0.704, 19.659], [6.788, 0.9, 19.185], [6.922, 5.014, 23.188], [9.88, 9.887, 18.38], [5.173, 8.966, 23.553], [5.348, 2.424, 20.038], [5.173, 7.598, 22.082], [3.276, 3.784, 18.642], [3.417, 3.763, 21.603], [6.921, 6.481, 21.794], [10.425, 3.763, 21.606], [10.421, 5.012, 23.191], [3.42, 1.234, 21.797], [9.424, 0.695, 16.571], [5.169, 3.716, 23.553], [1.674, 8.962, 23.554], [4.909, 1.937, 17.536], [10.421, 6.482, 21.798], [2.366, 9.349, 14.66], [1.674, 3.715, 23.565], [1.671, 0.905, 23.615], [8.671, 0.909, 23.614], [2.327, 1.769, 17.537], [8.668, 6.16, 23.612], [6.929, 3.761, 21.605], [5.173, 0.907, 23.607], [4.848, 7.665, 19.835], [5.172, 2.348, 22.082], [6.929, 9.011, 21.599], [1.125, 3.453, 18.402], [1.671, 7.597, 22.08], [1.67, 6.159, 23.612], [8.672, 7.599, 22.08], [10.433, 5.559, 16.169], [9.039, 1.986, 15.16], [3.061, 9.261, 17.31], [10.253, 1.924, 18.013], [1.439, 4.974, 19.788], [10.422, 10.259, 23.186], [2.605, 0.403, 15.981], [1.86, 7.478, 19.923], [4.813, 0.185, 15.655], [3.423, 6.483, 21.798], [6.924, 10.262, 23.184], [10.424, 9.011, 21.598], [7.334, 9.584, 19.162], [3.49, 1.662, 19.175], [7.194, 0.868, 17.111], [1.671, 2.35, 22.089], [8.674, 2.352, 22.087], [3.421, 10.258, 23.184], [8.677, 3.717, 23.564], [0.622, 0.504, 15.634], [3.547, 6.562, 17.938], [3.42, 5.011, 23.189], [6.925, 1.233, 21.795], [2.692, 2.134, 14.948], [5.173, 6.159, 23.615], [8.675, 8.965, 23.556], [3.326, 9.012, 19.289], [3.421, 9.01, 21.598], [10.381, 7.119, 17.547], [6.342, 3.887, 19.857], [9.91, 4.733, 18.328], [5.266, 9.589, 14.298], [3.721, 3.692, 16.159], [0.506, 2.129, 13.965], [5.372, 5.237, 19.481], [1.536, 2.271, 20.024], [6.623, 8.347, 17.002], [7.681, 3.562, 14.157], [3.022, 7.478, 15.793], [6.0, 2.58, 15.289], [0.487, 4.381, 14.391], [7.364, 3.398, 18.584], [8.22, 4.635, 17.755], [6.968, 9.748, 14.571], [8.881, 9.144, 16.229], [1.476, 9.401, 13.089], [6.219, 5.227, 13.813], [5.004, 7.79, 14.563], [7.52, 7.161, 14.927]]}, "run_times": ["melt and quench of 2 cells with the learned potential PET-MAD, 64 runs (164 atoms): 2,429 to 6,359 s each on 4 vCPUs (AMD EPYC, Intel Xeon).", "r²SCAN relaxation in VASP, 128 runs (164 atoms): 1,006 to 4,947 s each on 16 vCPUs (AMD EPYC, Intel Xeon).", "HSE06 single point in VASP, 4 runs (164 atoms): 1,212 to 1,855 s each on 16 vCPUs (AMD EPYC)."]}